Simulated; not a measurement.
{"formula": "SnS2", "space_group": "P-3m1", "property": "infrared spectrum", "method": {"name": "r²SCAN+rVV10, from the harmonic vibrations at Γ and the Born charges, with the response to a field in r²SCAN", "program": "dft", "known_error": "In our tests of r²SCAN on 200 measured infrared and Raman lines of 41 crystals, half of the frequencies were within 1.6% and nine in ten within 7%, soft ones worst, but no intensity was compared with a measurement."}, "notes": ["By symmetry, the optical modes are A1g + Eg, seen in Raman spectra alone; and A2u + Eu, seen in infrared spectra alone.", "The lines are at their harmonic, transverse frequencies. Stability away from Γ wasn't calculated. Intensities are areas, averaged over directions and for a mole of the formula as it's written. A relative one has the largest as 100, and is null where symmetry forbids the line. Brackets give the direction of the field that is absorbed. Only the main shares of the kinetic energy are given. A line with no motion named may still stretch bonds.", "The values leave out spin–orbit coupling.", "The remaining notes are on the crystal's structure and ground state.", "The gap in r²SCAN+rVV10 is typically 20 to 30% too narrow, by our tests."], "values": {"infrared_active_lines": 2, "strongest_line_cm-1": 208, "its_intensity_km_per_mol": 1121, "total_intensity_km_per_mol": 1196, "highest_polar_longitudinal_frequency_cm-1": 359, "lines": [{"frequency_cm-1": 208, "symmetry": "Eu (⊥ c)", "relative_intensity": 100, "raman_active": false, "kinetic_energy": "S 65%, Sn 35%", "motion": "stretches Sn–S"}, {"frequency_cm-1": 210, "symmetry": "Eg", "relative_intensity": null, "raman_active": true, "kinetic_energy": "S 100%"}, {"frequency_cm-1": 318, "symmetry": "A1g", "relative_intensity": null, "raman_active": true, "kinetic_energy": "S 100%"}, {"frequency_cm-1": 344, "symmetry": "A2u (∥ c)", "relative_intensity": 7, "raman_active": false, "kinetic_energy": "S 65%, Sn 35%"}]}, "structure": {"cell": {"a": 3.661, "c": 5.965}, "sites": [["Sn", "1a", 0, 0, 0], ["S", "2d", "1/3", "2/3", 0.2455]], "relaxed_in": "r²SCAN+rVV10", "starting_structure": "a calculated one from the Materials Project"}, "measured": ["The measured highest infrared-active phonon that isn't an LO mode is 339 cm⁻¹, at room temperature, by far-infrared reflectivity, on a single crystal (Mitrinovic, Fizika, 1978).", "A measured frequency includes anharmonicity, which a harmonic one leaves out, and a mode that the measurement doesn't see can lie higher."], "ground_state": {"method": "r²SCAN+rVV10", "program": "dft", "energy_above_hull_meV_per_atom": 0, "magnetic_order": "none"}, "notes_on_the_results": {"notes": ["The Born charges, as means over directions and each element's atoms, are 3.86 for Sn and −1.93 for S."]}, "run_times": {"this_property": ["r²SCAN+rVV10 finite-difference Γ-point phonons with their ground state (3 atoms, 243 k-points): 32 s on 4 vCPUs (AMD EPYC).", "r²SCAN DFPT permittivity and Born charges with their ground state (3 atoms, 243 k-points, 400-point k-mesh for the field's response in a reduced basis): 43 s on 4 vCPUs (AMD EPYC).", "Together these used 5.0 vCPU-minutes."]}}